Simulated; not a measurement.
{"formula": "CaBiCuSe3", "space_group": "P2_1/m", "property": "band gap under pressure", "method": {"name": "r²SCAN+rVV10, from cells of slightly less and more volume with the shape and atoms relaxed, at 0 K", "program": "dft", "known_error": "In our tests of r²SCAN on nine mostly stiff crystals without moments, the gap's dE/d ln V was on average 1.0 eV from the measured one and its dE/dP 7 meV per GPa, though a soft crystal's error per GPa can be many times that."}, "notes": ["The remaining notes are on the crystal's structure and ground state.", "The ground state's two gaps alone don't show whether spin–orbit coupling has inverted the bands.", "r²SCAN+rVV10 puts Cu's and Ag's filled d levels too high, so such a compound's gap is typically 0.6 to 1.1 eV too narrow, and can close.", "With spin–orbit coupling a gap in r²SCAN+rVV10 is usually too narrow, unless the bands are inverted, so it needn't be nearer the real one than the gap without."], "caution": "Some of these results are doubtful; see the notes after them.", "values": {"gap_slope_with_pressure_meV_per_GPa": 74.9, "gap_slope_with_log_volume_eV": -3.84, "least_direct_gap_slope_with_log_volume_eV": -4.03, "hydrostatic_bulk_modulus_GPa": 51.3}, "structure": {"cell": {"a": 8.472, "b": 4.018, "c": 8.852, "beta": 101.45}, "sites": [["Ca", "2e", 0.1722, 0.25, 0.2413], ["Bi", "2e", 0.6664, 0.25, 0.1666], ["Cu", "2e", 0.0737, 0.25, 0.5738], ["Se", "2e", 0.0946, 0.25, 0.8675], ["Se", "2e", 0.585, 0.25, 0.8296], ["Se", "2e", 0.7773, 0.25, 0.4981]], "relaxed_in": "r²SCAN+rVV10", "starting_structure": "a calculated one from the Alexandria database"}, "ground_state": {"method": "r²SCAN+rVV10", "program": "dft", "energy_above_hull_meV_per_atom": 60, "band_gap_eV": 1.12, "band_gap_with_spin_orbit_eV": 0.43, "magnetic_order": "none"}, "notes_on_the_results": {"notes": ["With 2% less and more volume (steps of 0.02 in ln V), and the shape and atoms relaxed, the pressure changes by +1.07 and −0.98 GPa, which is a bulk modulus of 51.3 GPa. Each 1% of volume changes a by 0.42%, b by 0.26% and c by 0.31%, and the angles too.", "The r²SCAN+rVV10 gap changes by +76 meV when squeezed and by −78 meV when stretched, so dE/d ln V is −3.84 eV and dE/dP is 74.9 meV per GPa.", "The least direct gap changes by +77 meV when squeezed and by −84 meV when stretched, so its dE/d ln V is −4.03 eV and its dE/dP is 78.5 meV per GPa.", "Spin–orbit coupling more than halves the gap in r²SCAN+rVV10, so these values, which leave it out, may be far off."]}, "run_times": {"this_property": ["r²SCAN+rVV10 relaxation in a fixed cell, 9 runs (12 atoms, 144 k-points): from 19 s (4 steps) to 59 s (6 steps) on 16 vCPUs (AMD EPYC), summing to 4.2 min.", "r²SCAN+rVV10 single point with band energies, 3 runs (12 atoms, 36 k-points, bands at 47 k-points): 9 to 12 s each on 16 vCPUs (AMD EPYC), summing to 31 s.", "Together these used 76 vCPU-minutes."]}}